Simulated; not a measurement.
{"title": "First ligand exchange, on α-cristobalite SiO₂(101) with 4.9 single silanols per nm²: SiH(NMe₂)₃ binds at O–H and loses NMe₂ as HNMe₂, helped by one H₂O from the gas, which passes the proton on", "sort": "first ligand exchange", "process": "Steps of this sort occur in a precursor's half-cycle of atomic layer deposition. These molecules and this surface are one of many combinations that were calculated for comparison, and need not be a working process.", "equation": "O–H* + SiH(NMe₂)₃ + H₂O → O–SiH(NMe₂)₂* + HNMe₂ + H₂O", "notation": "A star marks what is bound to the surface. NMe₂ is dimethylamido. Energies from the gas include the helping molecule's own adsorption.", "surface": "α-cristobalite SiO₂(101) with 4.9 single silanols per nm²", "molecules": ["SiH(NMe₂)₃, tris(dimethylamino)silane (3DMAS)", "H₂O, water", "HNMe₂, dimethylamine"], "series": [{"series": "on α-cristobalite SiO₂(101) with 4.9 single silanols per nm²: a precursor of Si binds at O–H and loses NMe₂ as HNMe₂, helped by one H₂O from the gas, which passes the proton on", "what_changes": "the rest of the precursor", "here": "SiH(NMe₂)₃"}, {"series": "on α-cristobalite SiO₂(101) with 4.9 single silanols per nm²: SiH(NMe₂)₃ binds at O–H and loses NMe₂ as HNMe₂, with or without a helper, whose own adsorption counts in energies from the gas", "what_changes": "the helping molecule", "here": "one H₂O from the gas, which passes the proton on"}], "method": {"slab": "The slab was cut from the bulk crystal, with two sheets of tetrahedra. Its lowest layers are held at the bulk's places, and their cut bonds are capped with H. Its top was annealed with the learned potential PET-MAD-S 1.6, and r²SCAN+rVV10 then chose among several forms. The cell has r²SCAN+rVV10's own lattice constants. For this record DFT relaxed all but the 40 held atoms of the slab's 112 (Si₃₂H₁₆O₆₄), in a periodic cell of 12.86 by 12.86 Å at 99° (1.63 nm²) that is 27.5 Å high. Any DFT that went into making the slab beforehand, as for its lattice constants, was done in our DFT code, another plane-wave PAW code.", "dft": "Plane-wave PAW DFT in VASP 6.6.1, with a cutoff of 500 eV, the Γ point alone, Gaussian smearing of 0.01 eV and a dipole correction. Each gas is one molecule in a box, at the same cutoff. The PAW datasets are VASP's C_GW_new, H_GW, N_GW_new, O_GW_new and Si, whose projectors are applied in real space on slabs. Structures were converged on r²SCAN+rVV10's own forces, to 0.03 eV/Å unless a doubt says otherwise, by our optimiser, in which a learned potential only chooses the next point. Each energy is then a single point from a fresh start, with its total moment held at a whole number. Where a closed shell on a slab had orbitals that polarise easily, or a narrow gap, a start with opposed moments was tried too, and a triplet if that won, if the gap was narrow or, in r²SCAN+rVV10, if one atom had filled and empty levels close together. A molecule with a small gap was tried at other total moments. Other methods began from r²SCAN+rVV10's moments, and on a slab kept an open shell's total. The lowest state is given, and that search can miss a lower one. The values in HSE06-D3(BJ), rev-vdW-DF2 and RPBE are such single points on r²SCAN+rVV10's structures, and not those methods' own minima or saddles. RPBE has no dispersion term, so can put a state that dispersion binds, as it does a large adsorbed molecule, far too high. Short launches in RPBE start each run, seed its spins, and print the charges of r²SCAN+rVV10's orbitals, which they then hold still. Their energies and forces, of which VASP can warn, aren't used.", "search": "Paths were searched with the potential PET-MAD (PET-MAD-S 1.6, learned from r²SCAN without spin), with D3(BJ) added. From 4 choices of reacting atoms it relaxed 224 poses with the bonds half made, tried to climb from 32 of them to saddles, and drove the bonds from 20 other starts, and found 42 paths, repeats included. A second learned potential made 184 further searches for saddles and relaxed 200 poses of the adsorbed gas. 10 of the lowest paths were then tried in DFT. The record gives one that runs downhill from the gas if there is one, and otherwise the lowest, preferring those without side reactions. Each saddle has a negative curvature in DFT, and was followed down on both sides. A lower path, or another reaction altogether, may exist. Any barrier between the gas and the path's start wasn't searched for in DFT.", "clusters": "A value “on a cluster” is the slab's in HSE06-D3(BJ), plus the named method's less HSE06-D3(BJ)'s on C6H25N3O2Si2, which is cut from each structure around the reacting atoms, with H on its 3 cut bonds. A gas is its own cluster. Those runs are PySCF's, all-electron and scalar-relativistic (X2C), with density fitting and no counterpoise correction. The functionals are in x2c-TZVPPall with added diffuse functions, and the VV10 and rVV10 terms are evaluated on densities that were converged without them. Whatever the cluster leaves out, such as most of a molecule's binding by dispersion, stays the hybrid's. As a test of the cut, the change from r²SCAN+rVV10 to HSE06-D3(BJ) in the barrier differs by 0.02 eV between cluster and slab, or 3% of that value. In six other cases, ωB97M-V's values on a cluster lay a mean 0.07 eV (6%) from its values on the whole slab in our DFT code, mostly binding more, and 0.19 eV (25%) for one adsorption.", "zero_point_terms": "They are harmonic, from the vibrations of 19 atoms at and around the reacting bonds, with all the others held. Each is for r²SCAN+rVV10's own states, and needn't suit a method whose value is between others. None is given for a value whose free molecule isn't wholly among those atoms. DFT's are from central differences of 0.03 Å, which soften the turning of an X–H, so that a free H₂'s or HF's reads up to about 200i cm⁻¹. "}, "known_errors": ["This sort of step missed our check against measurements. Against 4 measured apparent activation energies, of silanes with silica's OH and of water with Al–CH₃, with zero-point terms added, r²SCAN+rVV10 was off by 0.27 eV on average (31% of their mean size), and too low in 2. On the same structures the error was 0.26 eV (30%) in HSE06-D3(BJ), 0.28 eV (33%) in rev-vdW-DF2, 0.48 eV (56%) in RPBE. Of 5 differences over 0.3 eV between those cases, r²SCAN+rVV10 had the right sign in 3, and was off by 0.45 eV (55%) on average. One reference was measured in supercritical CO₂, and one is our slope through two measured rates. No barrier of a metal precursor, or on a nitride, was checked. As a rough test of energies, one molecule's ligand exchanges in r²SCAN+rVV10 released this share of a whole cycle's measured heat, which includes the film's condensation: 72% for Al₂O₃. These checks, and any counts of repeated searches, are from calculations in our DFT code, another code. On our DFT code's structures for 81 cases, VASP's barriers and energies differed from that code's by a mean 0.016 eV in r²SCAN+rVV10 (1.4% of their mean size), by 0.009 eV or less in HSE06-D3(BJ) and RPBE (under 1%), and by 0.031 eV in rev-vdW-DF2 (3%). In the 38 quickest of 64 cases that were repeated whole, r²SCAN+rVV10's values differed by a median 0.013 eV (1%). But three of those searches ended with another path or site, and had values up to fourfold, or 1.5 eV, apart.", "In 97 random steps of this kind, searched with one potential, a second search with twice the tries found a path more than 0.1 eV lower, or one with no barrier, in 16, where barriers averaged 0.9 eV. Three slower ones hadn't ended, and neither search can find a mechanism that wasn't among its routes.", "In our DFT code, a finer k-mesh moved barriers and reaction energies by under 0.01 eV on average (under 1%), and by 0.17 eV at most.", "Energies are electronic ones, extrapolated to no smearing, with no zero-point, thermal or entropy terms and no spin–orbit coupling. They hold for this slab and coverage, and the slab's size wasn't varied for this case."], "doubts": ["Some of these results are doubtful; see the notes after them."], "reacting_bonds": {"site_and_mechanism": "at an OH bonded to one Si, with that group's own hydrogen, with H₂O passing the proton on", "bonds_to_form": ["H102–O142", "H143–N116", "Si113–O98"], "bonds_to_break": ["O142–H143", "O98–H102"], "bonds_free_to_break_or_stay": ["Si113–N116"]}, "outcome": "Two saddles were found on the path. The path's largest rise is from the path's end to the products apart.", "values": [{"quantity": "barrier", "definition": "The energy of saddle 2 less that of intermediate 1. It's the path's largest rise from a minimum to a later saddle. In RPBE, another of the path's saddles or minima gives a larger value, which is the one given.", "eV": {"r²SCAN+rVV10": 0.52, "HSE06-D3(BJ)": 0.59, "rev-vdW-DF2": 0.64, "RPBE": 0.89, "ωB97M-V on a cluster": 0.44}, "agreement": "The slab's 3 methods with dispersion span 0.12 eV, or 23% of r²SCAN+rVV10's value.", "zero_point_term_to_add_eV": {"r²SCAN+rVV10": 0.06}}, {"quantity": "saddle's energy from the gas", "definition": "The energy of saddle 2 less that of the reactants apart. It's negative where the saddle lies below the gas's level.", "eV": {"r²SCAN+rVV10": -1.29, "HSE06-D3(BJ)": -1.17, "rev-vdW-DF2": -1.08, "RPBE": 0.72, "ωB97M-V on a cluster": -1.24}, "agreement": "The slab's 3 methods with dispersion agree on the sign, and span 0.21 eV, or 16% of r²SCAN+rVV10's value. RPBE, without dispersion, has the opposite sign to r²SCAN+rVV10."}, {"quantity": "reverse barrier", "definition": "The energy of saddle 2 less that of the path's end. It's the largest such rise on the way back from the path's end.", "eV": {"r²SCAN+rVV10": 0.91, "HSE06-D3(BJ)": 1.01, "rev-vdW-DF2": 0.95, "RPBE": 1.55, "ωB97M-V on a cluster": 0.94}, "agreement": "The slab's 3 methods with dispersion span 0.10 eV, or 11% of r²SCAN+rVV10's value.", "zero_point_term_to_add_eV": {"r²SCAN+rVV10": 0.08}}, {"quantity": "largest rise", "definition": "Each method's own largest rise from one state to a later one, between the reactants and the products, among the states that it calculated. In r²SCAN+rVV10 it's from the path's end to the products apart.", "eV": {"r²SCAN+rVV10": 1.24, "HSE06-D3(BJ)": 1.16, "rev-vdW-DF2": 1.18, "RPBE": 0.89, "ωB97M-V on a cluster": 1.14}, "agreement": "The slab's 3 methods with dispersion span 0.08 eV, or 6% of r²SCAN+rVV10's value.", "zero_point_term_to_add_eV": {"r²SCAN+rVV10": -0.13}}, {"quantity": "adsorption energy", "definition": "The energy of the adsorbed complex less that of the reactants apart. It's negative where the gas binds, before it reacts. Only places near the reacting sites were searched.", "eV": {"r²SCAN+rVV10": -1.75, "HSE06-D3(BJ)": -1.71, "rev-vdW-DF2": -1.62, "RPBE": -0.16, "ωB97M-V on a cluster": -1.68}, "agreement": "The slab's 3 methods with dispersion agree on the sign, and span 0.13 eV, or 7% of r²SCAN+rVV10's value. RPBE, without dispersion, has the same sign as r²SCAN+rVV10."}, {"quantity": "reaction energy", "definition": "The energy of the products apart less that of the reactants apart. It's negative where the step releases energy. The surface after was relaxed from this path's end, and may not be in its lowest form.", "eV": {"r²SCAN+rVV10": -0.97, "HSE06-D3(BJ)": -1.03, "rev-vdW-DF2": -0.85, "RPBE": -0.46, "ωB97M-V on a cluster": -1.04}, "agreement": "The slab's 3 methods with dispersion agree on the sign, and span 0.18 eV, or 19% of r²SCAN+rVV10's value. RPBE, without dispersion, has the same sign as r²SCAN+rVV10."}, {"quantity": "reaction energy to the lowest product found", "definition": "The same equation's energy, to the lowest product of a separate search over sites and conformers, which a learned potential proposed and DFT relaxed. No path to that product was calculated. This case's series take this value. Its route or site, before it relaxed: at an OH bonded to one Si, with that group's own hydrogen, with H₂O passing the proton on. In it O105 is bonded to Si81 and Si113; Si113 is bonded to H114, O105, N116 and N134.", "eV": {"r²SCAN+rVV10": -1.23, "HSE06-D3(BJ)": -1.26, "rev-vdW-DF2": -1.15, "RPBE": -0.61}, "agreement": "The slab's 3 methods with dispersion agree on the sign, and span 0.11 eV, or 9% of r²SCAN+rVV10's value. RPBE, without dispersion, has the same sign as r²SCAN+rVV10."}, {"quantity": "reaction energy before anything leaves", "definition": "The energy of the path's end less that of the reactants apart.", "eV": {"r²SCAN+rVV10": -2.2, "HSE06-D3(BJ)": -2.19, "rev-vdW-DF2": -2.03, "RPBE": -0.83, "ωB97M-V on a cluster": -2.18}, "agreement": "The slab's 3 methods with dispersion agree on the sign, and span 0.17 eV, or 8% of r²SCAN+rVV10's value. RPBE, without dispersion, has the same sign as r²SCAN+rVV10."}, {"quantity": "desorption energy of what leaves", "definition": "The energy of the products apart less that of the path's end. It includes the surface's relaxation afterwards, and no barrier to it was searched for.", "eV": {"r²SCAN+rVV10": 1.24, "HSE06-D3(BJ)": 1.16, "rev-vdW-DF2": 1.18, "RPBE": 0.36, "ωB97M-V on a cluster": 1.14}, "agreement": "The slab's 3 methods with dispersion agree on the sign, and span 0.08 eV, or 6% of r²SCAN+rVV10's value. RPBE, without dispersion, has the same sign as r²SCAN+rVV10.", "zero_point_term_to_add_eV": {"r²SCAN+rVV10": -0.13}}], "rate_constants": {"about": "log₁₀ of rates in s⁻¹ over one saddle at one site, by harmonic transition-state theory. Each takes its method's energies, and r²SCAN+rVV10's quantum vibrations of the atoms that the zero-point terms cover, with those under 50 cm⁻¹ raised to that. The spread is that of the methods with dispersion. It isn't the whole error, since tunnelling, other paths, anharmonic motion and the other atoms' entropy are left out. None is given where a barrier is too low for the theory, or from a molecule that the method binds by under 3kT. They haven't been checked against measurements, and aren't rates of growth or etching.", "tables": [{"of": "From intermediate 1 over saddle 2. In RPBE another saddle or minimum gives a larger rise, so there the step is probably slower. The products lie above this saddle, so the whole step can be far slower.", "rates": [{"celsius": 100, "log10_per_second": {"r²SCAN+rVV10": 4.9, "HSE06-D3(BJ)": 4.0, "rev-vdW-DF2": 3.3, "RPBE": null, "ωB97M-V on a cluster": 6.0}, "spread_in_decades": 2.7}, {"celsius": 200, "log10_per_second": {"r²SCAN+rVV10": 6.7, "HSE06-D3(BJ)": 6.0, "rev-vdW-DF2": 5.4, "RPBE": null, "ωB97M-V on a cluster": 7.5}, "spread_in_decades": 2.1}, {"celsius": 300, "log10_per_second": {"r²SCAN+rVV10": 7.8, "HSE06-D3(BJ)": 7.2, "rev-vdW-DF2": 6.7, "RPBE": null, "ωB97M-V on a cluster": 8.5}, "spread_in_decades": 1.8}, {"celsius": 400, "log10_per_second": {"r²SCAN+rVV10": 8.6, "HSE06-D3(BJ)": 8.1, "rev-vdW-DF2": 7.7, "RPBE": null, "ωB97M-V on a cluster": 9.2}, "spread_in_decades": 1.5}]}, {"of": "Backwards from the path's end over saddle 2. The molecule can desorb instead, so this doesn't rank gases by how readily they react.", "rates": [{"celsius": 100, "log10_per_second": {"r²SCAN+rVV10": -2.4, "HSE06-D3(BJ)": -3.8, "rev-vdW-DF2": -2.9, "RPBE": -11.1, "ωB97M-V on a cluster": -2.8}, "spread_in_decades": 1.4}, {"celsius": 200, "log10_per_second": {"r²SCAN+rVV10": 0.3, "HSE06-D3(BJ)": -0.8, "rev-vdW-DF2": -0.1, "RPBE": -6.5, "ωB97M-V on a cluster": 0.0}, "spread_in_decades": 1.1}, {"celsius": 300, "log10_per_second": {"r²SCAN+rVV10": 2.1, "HSE06-D3(BJ)": 1.2, "rev-vdW-DF2": 1.8, "RPBE": -3.5, "ωB97M-V on a cluster": 1.9}, "spread_in_decades": 0.9}, {"celsius": 400, "log10_per_second": {"r²SCAN+rVV10": 3.3, "HSE06-D3(BJ)": 2.6, "rev-vdW-DF2": 3.1, "RPBE": -1.5, "ωB97M-V on a cluster": 3.1}, "spread_in_decades": 0.7}]}]}, "notes": ["Where two minima follow each other on the path, the saddle between them wasn't located. They can differ in conformation or in bonding.", "HSE06-D3(BJ)'s exact exchange is on VASP's coarser grid (PRECFOCK = Fast). "], "states": {"about": "All of these are r²SCAN+rVV10's, unless a key names another method. An atom's number is its place in the cell, and a bonded neighbour is any atom within about 1.3 times the sum of the covalent radii, which at a saddle can be a mere contact. Energies count from the surface before the step, with any arriving gas far away. An imaginary wavenumber is from DFT's curvature along a direction that the optimiser's model gave, so its size is roughly a lower limit. Stiff vibrations are the harmonic ones above 1300 cm⁻¹, of the atoms around the reacting bonds alone. A slab's gap and edges are those of the whole thin slab at its k-points, surface states and underside included, so they aren't the material's own. Where a molecule has no bound empty level, its LUMO is a state of its box. The dipole is the whole cell's, and is positive where its positive end is on top. Bader's charges are from VASP's smooth valence density, in basins that critic2 found, and in tests lay up to 0.23 e from those of our DFT code (about 6% of Si's, and 10% of H's). ", "in_order": [{"state": "the surface before the step", "is": "a minimum", "lengths_Å": {"O98–H102": 0.97}, "stiff_vibrations_per_cm": [3706], "bonded_neighbours_Å": {"O98": "H102 0.97, Si74 1.63", "H102": "O98 0.97"}, "bader_charges_e": {"O98": -1.5, "H102": 0.7}, "gap_eV": {"r²SCAN+rVV10": 6.71, "HSE06-D3(BJ)": 7.75}, "band_edges_from_the_vacuum_eV": {"r²SCAN+rVV10": {"highest_filled": -8.31, "lowest_empty": -1.6}, "HSE06-D3(BJ)": {"highest_filled": -9.2, "lowest_empty": -1.44}}, "dipole_e_Å": -0.1}, {"state": "the first arriving gas", "is": "a molecule of SiC₆H₁₉N₃", "lengths_Å": {"Si113–N116": 1.71}, "bonded_neighbours_Å": {"Si113": "H114 1.49, N116 1.71, N134 1.72, N125 1.72", "N116": "C117 1.45, C115 1.45, Si113 1.71"}, "bader_charges_e": {"Si113": 2.98, "N116": -1.55}, "homo_lumo_gap_eV": {"r²SCAN+rVV10": 4.68, "HSE06-D3(BJ)": 5.06}}, {"state": "the second arriving gas", "is": "a molecule of H₂O", "lengths_Å": {"O142–H143": 0.96}, "stiff_vibrations_per_cm": [1629, 3778, 3882], "bonded_neighbours_Å": {"O142": "H143 0.96, H144 0.96", "H143": "O142 0.96"}, "bader_charges_e": {"O142": -1.25, "H143": 0.62}, "homo_lumo_gap_eV": {"r²SCAN+rVV10": 7.19, "HSE06-D3(BJ)": 7.95}}, {"state": "the adsorbed complex", "is": "a minimum off the path, the lowest that was found with the gas whole, which may lie at another site", "energy_eV": -1.75, "lengths_Å": {"H143–N116": 3.5, "O142–H143": 0.98, "Si113–N116": 1.75, "N116–H109": 1.63, "O142–H102": 1.64}, "bonded_neighbours_Å": {"H102": "O98 1.00", "H109": "O105 1.03", "Si113": "H114 1.49, N134 1.70, N125 1.71, N116 1.75", "N116": "C117 1.46, C115 1.47, Si113 1.75", "O142": "H144 0.97, H143 0.98", "H143": "O142 0.98"}, "bader_charges_e": {"H102": 0.69, "H109": 0.64, "Si113": 2.97, "N116": -1.51, "O142": -1.34, "H143": 0.69, "sum over the atoms from the gas": 0.12}, "gap_eV": {"r²SCAN+rVV10": 4.12, "HSE06-D3(BJ)": 4.96}, "dipole_e_Å": 0.25}, {"state": "the path's start", "is": "a minimum", "energy_eV": -1.53, "lengths_Å": {"H102–O142": 1.69, "H143–N116": 1.7, "Si113–O98": 3.12, "O142–H143": 1.02, "O98–H102": 0.98, "Si113–N116": 1.78}}, {"state": "saddle 1", "is": "a saddle", "energy_eV": -1.43, "lengths_Å": {"H102–O142": 1.54, "H143–N116": 1.25, "Si113–O98": 2.96, "O142–H143": 1.26, "O98–H102": 1.01, "Si113–N116": 1.83}, "angles_deg": {"H143–O142–H102": 81, "O98–H102–O142": 157, "O142–H143–N116": 168, "Si113–N116–H143": 119, "H102–O98–Si113": 101, "N116–Si113–O98": 72}, "imaginary_wavenumber_per_cm": 608, "bonded_neighbours_Å": {"O98": "H102 1.01, Si74 1.59", "H102": "O98 1.01", "Si113": "H114 1.47, N125 1.70, N134 1.71, N116 1.83", "N116": "H143 1.25, C117 1.48, C115 1.48, Si113 1.83", "O142": "H144 0.96, H143 1.26", "H143": "N116 1.25, O142 1.26"}, "bader_charges_e": {"O98": -1.55, "H102": 0.71, "Si113": 2.94, "N116": -1.44, "O142": -1.32, "H143": 0.58}, "gap_eV": {"r²SCAN+rVV10": 4.42, "HSE06-D3(BJ)": 5.13}, "dipole_e_Å": 0.74}, {"state": "intermediate 1", "is": "a minimum", "energy_eV": -1.82, "lengths_Å": {"H102–O142": 1.01, "H143–N116": 1.14, "Si113–O98": 3.74, "O142–H143": 3.12, "O98–H102": 1.58, "Si113–N116": 1.83}, "bonded_neighbours_Å": {"O98": "Si74 1.58", "H102": "O142 1.01", "Si113": "H114 1.48, N125 1.69, N134 1.70, N116 1.83", "N116": "H143 1.14, C117 1.48, C115 1.49, Si113 1.83", "O142": "H144 0.97, H102 1.01", "H143": "N116 1.14"}, "bader_charges_e": {"O98": -1.52, "H102": 0.71, "Si113": 2.94, "N116": -1.45, "O142": -1.36, "H143": 0.57}, "gap_eV": {"r²SCAN+rVV10": 4.67, "HSE06-D3(BJ)": 5.36}, "dipole_e_Å": 0.77}, {"state": "intermediate 2", "is": "a minimum", "energy_eV": -1.32, "lengths_Å": {"H102–O142": 0.99, "H143–N116": 1.02, "Si113–O98": 1.79, "O142–H143": 1.84, "O98–H102": 1.72, "Si113–N116": 2.15}}, {"state": "saddle 2", "is": "a saddle", "energy_eV": -1.29, "lengths_Å": {"H102–O142": 0.98, "H143–N116": 1.02, "Si113–O98": 1.75, "O142–H143": 1.87, "O98–H102": 1.75, "Si113–N116": 2.47}, "angles_deg": {"H143–O142–H102": 72, "O98–H102–O142": 165, "O142–H143–N116": 164, "Si113–N116–H143": 99, "H102–O98–Si113": 124, "N116–Si113–O98": 77}, "bonded_neighbours_Å": {"O98": "Si74 1.64, Si113 1.75", "H102": "O142 0.98", "Si113": "H114 1.49, N125 1.71, N134 1.72, O98 1.75", "N116": "H143 1.02, C115 1.47, C117 1.47", "O142": "H144 0.97, H102 0.98", "H143": "N116 1.02"}, "bader_charges_e": {"O98": -1.63, "H102": 0.67, "Si113": 2.99, "N116": -1.2, "O142": -1.35, "H143": 0.48}, "gap_eV": {"r²SCAN+rVV10": 3.54, "HSE06-D3(BJ)": 4.36}, "dipole_e_Å": 0.29}, {"state": "the path's end", "is": "a minimum", "energy_eV": -2.2, "lengths_Å": {"H102–O142": 0.99, "H143–N116": 1.01, "Si113–O98": 1.66, "O142–H143": 2.42, "O98–H102": 2.68, "Si113–N116": 5.65}, "bonded_neighbours_Å": {"O98": "Si74 1.61, Si113 1.66", "H102": "O142 0.99", "Si113": "H114 1.48, O98 1.66, N125 1.69, N134 1.73", "N116": "H143 1.01, C115 1.45, C117 1.45", "O142": "H144 0.97, H102 0.99", "H143": "N116 1.01"}, "bader_charges_e": {"O98": -1.64, "H102": 0.67, "Si113": 2.99, "N116": -1.13, "O142": -1.31, "H143": 0.41}, "gap_eV": {"r²SCAN+rVV10": 3.92, "HSE06-D3(BJ)": 4.85}, "dipole_e_Å": 0.22}, {"state": "the surface after the step", "is": "a minimum", "lengths_Å": {"Si113–O98": 1.67}, "stiff_vibrations_per_cm": [2188], "bonded_neighbours_Å": {"O98": "Si74 1.62, Si113 1.67", "Si113": "H114 1.49, O98 1.67, N125 1.70, N134 1.71"}, "bader_charges_e": {"O98": -1.64, "Si113": 3.0}, "gap_eV": {"r²SCAN+rVV10": 4.22, "HSE06-D3(BJ)": 5.07}, "band_edges_from_the_vacuum_eV": {"r²SCAN+rVV10": {"highest_filled": -5.46, "lowest_empty": -1.23}, "HSE06-D3(BJ)": {"highest_filled": -6.15, "lowest_empty": -1.08}}, "dipole_e_Å": 0.21}, {"state": "the first leaving gas", "is": "a molecule of C₂H₇N", "lengths_Å": {"H143–N116": 1.01}, "bonded_neighbours_Å": {"N116": "H143 1.01, C115 1.45, C117 1.45", "H143": "N116 1.01"}, "bader_charges_e": {"N116": -1.14, "H143": 0.39}, "homo_lumo_gap_eV": {"r²SCAN+rVV10": 5.13, "HSE06-D3(BJ)": 5.61}}, {"state": "the second leaving gas", "is": "a molecule of H₂O", "lengths_Å": {"H102–O142": 0.96}, "stiff_vibrations_per_cm": [1636, 3782, 3886], "bonded_neighbours_Å": {"H102": "O142 0.96", "O142": "H144 0.96, H102 0.96"}, "bader_charges_e": {"H102": 0.61, "O142": -1.23}, "homo_lumo_gap_eV": {"r²SCAN+rVV10": 7.19, "HSE06-D3(BJ)": 7.95}}]}, "structures": {"about": "Positions in Å of the reacting groups and the atoms that hold them, with the vacuum along +z. The slab is periodic in its plane, so two bonded atoms may be printed a cell apart. The minima and saddles are r²SCAN+rVV10's.", "the path's start": "Si74 1.14 10.60 12.34; O98 1.07 11.20 13.82; H102 1.67 11.87 14.21; Si113 -0.04 9.88 16.42; H114 -0.84 10.10 15.20; C115 -0.44 12.54 16.66; N116 0.56 11.49 16.89; C117 1.07 11.56 18.27; H118 -1.30 12.44 17.33; H119 -0.79 12.49 15.63; H120 0.01 13.53 16.83; H121 1.80 10.76 18.44; H122 0.26 11.46 19.01; H123 1.56 12.52 18.44; C124 2.68 9.28 16.04; N125 1.34 8.87 16.39; C126 1.18 7.42 16.35; H127 2.80 10.36 16.17; H128 2.93 9.03 15.00; H129 3.41 8.78 16.68; H130 1.48 7.02 15.37; H131 0.15 7.14 16.52; H132 1.81 6.94 17.11; C133 -0.80 8.60 18.78; N134 -1.16 9.20 17.51; C135 -2.59 9.13 17.24; H136 0.29 8.63 18.92; H137 -1.12 7.55 18.84; H138 -1.26 9.13 19.63; H139 -3.17 9.68 17.99; H140 -2.81 9.55 16.26; H141 -2.94 8.08 17.25; O142 2.37 12.84 15.41; H143 1.82 12.24 16.02; H144 3.27 12.50 15.34", "saddle 1": "Si74 1.16 10.59 12.35; O98 1.12 11.13 13.85; H102 1.64 11.89 14.29; Si113 -0.03 9.79 16.22; H114 -0.82 9.89 14.98; C115 -0.77 12.39 16.37; N116 0.38 11.51 16.68; C117 0.74 11.63 18.11; H118 -1.66 12.09 16.93; H119 -0.98 12.33 15.30; H120 -0.52 13.42 16.62; H121 1.58 10.96 18.33; H122 -0.10 11.37 18.75; H123 1.05 12.66 18.31; C124 2.75 9.48 16.03; N125 1.44 8.94 16.31; C126 1.43 7.48 16.28; H127 2.76 10.57 16.11; H128 3.09 9.21 15.02; H129 3.48 9.08 16.75; H130 1.83 7.10 15.33; H131 0.41 7.10 16.39; H132 2.04 7.07 17.09; C133 -0.74 8.54 18.61; N134 -1.12 9.10 17.34; C135 -2.54 8.96 17.05; H136 0.34 8.62 18.76; H137 -1.01 7.47 18.67; H138 -1.25 9.04 19.45; H139 -3.15 9.49 17.79; H140 -2.78 9.36 16.06; H141 -2.84 7.91 17.06; O142 2.03 12.87 15.40; H143 1.30 12.10 16.07; H144 2.98 12.79 15.53", "saddle 2": "Si74 1.15 10.51 12.61; O98 1.11 10.84 14.21; H102 2.07 12.25 14.57; Si113 0.73 9.59 15.38; H114 0.48 8.58 14.31; C115 -0.58 12.36 16.35; N116 0.66 11.66 16.72; C117 0.95 11.79 18.15; H118 -1.43 11.83 16.79; H119 -0.69 12.35 15.27; H120 -0.59 13.40 16.71; H121 1.77 11.13 18.43; H122 0.07 11.50 18.74; H123 1.21 12.82 18.42; C124 3.35 9.85 16.47; N125 2.13 9.11 16.24; C126 2.26 7.69 16.53; H127 3.22 10.90 16.22; H128 4.18 9.44 15.86; H129 3.66 9.78 17.52; H130 3.06 7.24 15.93; H131 1.33 7.17 16.30; H132 2.49 7.53 17.59; C133 -0.82 9.21 17.69; N134 -0.70 9.21 16.25; C135 -1.87 8.66 15.60; H136 0.15 9.37 18.15; H137 -1.20 8.24 18.03; H138 -1.53 9.97 18.07; H139 -2.75 9.31 15.72; H140 -1.68 8.55 14.53; H141 -2.13 7.67 16.01; O142 2.50 13.02 15.00; H143 1.42 12.16 16.26; H144 3.45 12.85 14.88", "the path's end": "Si74 1.18 10.56 12.41; O98 1.21 11.00 13.96; H102 1.91 12.65 15.96; Si113 0.87 10.21 15.37; H114 -0.28 9.30 15.11; C115 0.00 16.69 16.74; N116 0.72 15.54 17.25; C117 1.33 15.79 18.54; H118 -0.86 16.90 17.38; H119 -0.36 16.48 15.73; H120 0.62 17.61 16.70; H121 1.94 14.94 18.84; H122 0.55 15.93 19.30; H123 1.97 16.69 18.56; C124 3.34 9.77 16.57; N125 2.11 9.24 16.01; C126 2.08 7.79 15.97; H127 3.35 10.86 16.56; H128 4.21 9.40 16.01; H129 3.46 9.44 17.61; H130 2.90 7.39 15.36; H131 1.14 7.43 15.54; H132 2.18 7.37 16.98; C133 0.52 11.35 17.88; N134 0.53 11.54 16.43; C135 -0.56 12.42 16.00; H136 1.32 10.68 18.19; H137 -0.44 10.92 18.23; H138 0.65 12.32 18.37; H139 -0.44 13.41 16.46; H140 -0.53 12.54 14.92; H141 -1.54 12.02 16.28; O142 2.55 13.34 15.64; H143 1.44 15.27 16.59; H144 3.24 12.84 15.16"}, "notes_on_the_results": {"doubts": ["Intermediate 2 lies 0.50 eV above intermediate 1. No path up to it was converged, so a higher saddle may lie there.", "Another proposed path, which might be lower, came to nothing in DFT. The path has a hump, at which no saddle was found."]}, "run_times": ["search for the step's paths with the learned potential PET-MAD and D3(BJ) (144 atoms): 8,110 s on 16 vCPUs (AMD EPYC).", "first guesses at the step's saddles with the learned potential PET-MAD and D3(BJ) (144 atoms): 740 s on 16 vCPUs (AMD EPYC).", "searches for saddles and their ends with a learned potential, and not DFT, 3 runs (144 atoms): 41 to 364 s each on one shared H100.", "relaxations with a learned potential, and not DFT, 2 runs (131 to 144 atoms): 23 to 62 s each on one shared H100.", "checks of the proposed structures with the learned potential PET-MAD and D3(BJ), 2 runs (144 atoms): 55 to 338 s each on 8 vCPUs (AMD EPYC).", "search for the lowest product with the learned potential PET-MAD and D3(BJ) (144 atoms): 744 s on 16 vCPUs (AMD EPYC).", "single points of a molecule or a capped cluster in HSE06-D3(BJ), ωB97M-V, r²SCAN+rVV10, in a triple-zeta basis, in PySCF, 6 runs (3 to 29 atoms): 15 to 324 s each on 8 vCPUs (AMD EPYC, Intel Xeon).", "single points of a molecule or a capped cluster in HSE06-D3(BJ), ωB97M-V, r²SCAN+rVV10, in a triple-zeta basis, in PySCF, 5 runs (38 atoms): 260 to 337 s each on 16 vCPUs (AMD EPYC, Intel Xeon)."]}